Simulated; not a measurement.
{"formula": "CrGeNbO6", "space_group": "P4_2nm", "property": "dielectric response", "method": {"name": "r²SCAN+U (U = 1 eV on Cr) finite displacements for the vibrations and the Born charges, by forces and Berry phases, and HSE06 perturbation theory for the electronic permittivity, at 0 K, in its magnetic order", "program": "dft", "known_error": "In our tests of this method on magnetic insulators in which HSE06 gave a value, most of them with a U, the electronic permittivity was typically 5% from the measured one (12 crystals, whose mean errors reached 10%), and the static one typically 7% (15, many measured at room temperature, whose mean errors reached 21%)."}, "notes": ["Perturbation theory here doesn't take r²SCAN with spin, so the electronic permittivity is HSE06's, on the same structure.", "The indices and the reflectance, at normal incidence, hold well below the gap and above the vibrations, and the polarisability is by Clausius and Mossotti's relation. A single permittivity is a mean over directions, and the single index and the reflectance follow from the mean electronic permittivity. The principal indices are listed lowest first, and the birefringence is their spread.", "Tensors have x along a and y in the plane of a and b, and a Born tensor is that of the atom at its site's listed position, with a row for each direction of the field. An element's sites are numbered in the structure's order.", "The listed frequencies are harmonic, at Γ and transverse, with each degenerate set given once. Stability away from Γ wasn't calculated.", "The static permittivity is for a cell that keeps its shape, so it leaves out any part from a piezoelectric strain.", "The remaining notes are on the crystal's structure and ground state.", "In our tests on oxides, the gap in r²SCAN with a U missed measured ones by 0.5 eV on average, and was about as often too wide as too narrow.", "r²SCAN+U can choose the wrong magnetic order, or give one to a crystal that really has none."], "values": {"static_permittivity": 21.2, "electronic_permittivity": 4.95, "ionic_permittivity": 16.3, "refractive_index": 2.22, "principal_refractive_indices": [2.172, 2.172, 2.324], "birefringence": 0.152, "reflectance_below_the_gap": 0.144, "electronic_polarisability_Å3_per_formula_unit": 12.6, "static_permittivity_tensor": [[22.2, 0, 0], [0, 22.2, 0], [0, 0, 19.4]], "electronic_permittivity_tensor": [[4.72, 0, 0], [0, 4.72, 0], [0, 0, 5.4]], "born_charges_e": [{"site": "Cr", "mean": 3.35, "tensor": [[3.22, -0.69, 0], [-0.69, 3.22, 0], [0, 0, 3.6]]}, {"site": "Ge", "mean": 4.75, "tensor": [[4.62, -0.75, 0], [-0.75, 4.62, 0], [0, 0, 5.01]]}, {"site": "Nb", "mean": 7.15, "tensor": [[6.76, -0.69, 0], [-0.69, 6.76, 0], [0, 0, 7.92]]}, {"site": "O1", "mean": -2.55, "tensor": [[-2.73, -1.47, 0], [-1.47, -2.73, 0], [-0.22, -0.22, -2.19]]}, {"site": "O2", "mean": -2.56, "tensor": [[-2.33, -1.06, 0.53], [-1.06, -2.33, 0.53], [0.34, 0.34, -3.03]]}, {"site": "O3", "mean": -2.51, "tensor": [[-2.24, -1.05, -0.43], [-1.05, -2.24, -0.43], [-0.42, -0.42, -3.05]]}], "infrared_active_frequencies_cm-1": [88, 191, 241, 272, 299, 321, 331, 340, 347, 363, 422, 461, 468, 489, 529, 535, 551, 568, 657, 671, 706, 811], "permittivity_that_each_adds": [1.18, 0.05, 2.39, 2.47, 0.9, 0.88, 1.06, 0.99, 0.63, 0.67, 2.82, 0.07, 0.01, 0.4, 0.08, 0.61, 0.61, 0.01, 0.44, 0.0, 0.03, 0.0], "other_optical_frequencies_cm-1": [148, 194, 230, 279, 289, 340, 367, 419, 444, 494, 554, 676, 686, 743, 838], "highest_polar_longitudinal_frequency_cm-1": 823}, "structure": {"cell": {"a": 4.577, "c": 8.903}, "sites": [["Cr", "2a", 0, 0, 0], ["Ge", "2a", 0, 0, 0.3323], ["Nb", "2a", 0, 0, 0.6701], ["O", "4c", 0.1901, 0.1901, 0.1723], ["O", "4c", 0.1913, 0.1913, 0.4929], ["O", "4c", 0.2053, 0.2053, 0.8294]], "relaxed_in": "r²SCAN+U (U = 1 eV on Cr)", "starting_structure": "a calculated one from the Alexandria database"}, "ground_state": {"method": "r²SCAN+U", "program": "dft", "energy_above_hull_meV_per_atom": 22, "magnetic_order": "antiferromagnetic"}, "notes_on_the_results": {"notes": ["Of the 16.3 that the ions add to the mean permittivity, 2.82 comes from the vibration at 422 cm⁻¹ (kinetic energy 53% O and 43% Cr), 2.47 from that at 272 cm⁻¹ (53% Ge, 24% Cr and 21% O) and 2.39 from that at 241 cm⁻¹ (58% Nb, 28% O and 10% Ge). The lowest vibration that adds 0.1 or more is at 88 cm⁻¹ (61% Nb and 31% Ge), and adds 1.18. The polar vibrations' mean frequency, weighted by what each adds and taken over inverse squares, is 234 cm⁻¹.", "The lowest optical vibration's kinetic energy is 61% Nb and 31% Ge, and the highest one's 98% O.", "For comparison, the crystal was relaxed again and calculated wholly in PBEsol, with a U of 2.8 eV on Cr. Its volume there is 0.1% smaller. Its gap on the k-mesh is then 1.77 eV. That gives a mean electronic permittivity of 6.02 and a static one of 22.1, with the lowest vibration at 86 cm⁻¹. That relaxation, and any run in PBEsol with phonons or Berry phases, count in this record's times, but not in its values."]}, "run_times": {"this_property": ["r²SCAN+U finite-difference Γ-point phonons with their ground state (18 atoms, 72 k-points, spin-polarised): 3.9 min on 16 vCPUs (AMD EPYC).", "r²SCAN+U single point with Berry-phase polarisation, 22 runs (18 atoms, 196 k-points, spin-polarised): 14 to 38 s each on 16 vCPUs, summing to 8.4 min.", "HSE06 single point (18 atoms, 32 k-points, spin-polarised): 31 s on 16 vCPUs (AMD EPYC).", "HSE06 DFPT permittivity and Born charges with their ground state (18 atoms, 32 k-points, further k-points of its own for the field's response, spin-polarised): 2.8 min on 32 vCPUs (AMD EPYC).", "PBEsol+U single point, 2 runs (18 atoms, spin-polarised): 17 s (75 k-points) and 26 s (192 k-points) on 4 vCPUs (AMD EPYC).", "PBEsol+U relaxation (18 atoms, 75 k-points, spin-polarised, 5 steps): 11 s on 16 vCPUs (AMD EPYC).", "PBEsol+U single point with band energies, 2 runs (18 atoms, 192 k-points, spin-polarised): 19 s (bands at 49 k-points) and 22 s (bands at 86 k-points) on 16 vCPUs (AMD EPYC).", "PBEsol+U DFPT Γ-point phonons, permittivity and Born charges with their ground state (18 atoms, 72 k-points, further k-points of its own for the field's response, spin-polarised): 92 s on 16 vCPUs (AMD EPYC).", "Together these used 5.6 vCPU-hours."]}}